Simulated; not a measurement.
{"formula": "Cs2Au2P2S6", "space_group": "C2/m", "property": "effective masses", "method": {"name": "r²SCAN+rVV10 without spin–orbit coupling or phonons, as the bare bands' conductivity masses, averaged over each edge's carriers at 300 K", "program": "The DFT code and BoltzTraP2 26.3.1", "known_error": "In our tests against HSE06 with spin–orbit coupling, r²SCAN's mean masses were 8% off for the electrons of 12 semiconductors and 13% off for the holes of nine, which were mostly too light."}, "notes": ["A carrier's mass is the harmonic mean over directions.", "The distance to the next band is the least at one k-point, among the states within 0.1 eV of the edge.", "Spin–orbit coupling on its heavy atoms can change the masses markedly.", "Coordinates of k are in the reciprocal axes of the conventional cell.", "The remaining notes are on the crystal's structure and ground state.", "The gap in r²SCAN+rVV10 is typically 20 to 30% too narrow, by our tests."], "values": {"electron_mass_mₑ": 0.39, "electron_masses_by_direction_mₑ": {"along b": 0.23, "at 4° from c": 0.34, "at 4° from the normal to the bc plane": 3.2}, "electron_density_of_states_mass_mₑ": 0.69, "effective_density_of_conduction_states_at_300_K_per_cm3": 1.4e+19, "conduction_bottom_at": "zone-boundary point k = (0, 0, 0.5)", "distance_to_the_next_conduction_band_eV": 0.6, "hole_mass_mₑ": 1.6, "hole_masses_by_direction_mₑ": {"along b": 1.1, "at 10° from [10−1]": 1.2, "at 17° from [101]": 6.7}, "hole_density_of_states_mass_mₑ": 2.0, "effective_density_of_valence_states_at_300_K_per_cm3": 7e+19, "valence_top_at": "zone-boundary point k = (0, 0, 0.5)", "distance_to_the_next_valence_band_eV": 0.16}, "structure": {"cell": {"a": 12.505, "b": 7.084, "c": 7.908, "beta": 112.01}, "sites": [["Cs", "4i", 0.2063, 0, 0.732], ["Au", "4g", 0, 0.2545, 0], ["P", "4i", 0.4708, 0, 0.3462], ["S", "4i", 0.3007, 0, 0.2289], ["S", "8j", 0.0528, 0.2568, 0.3112]], "relaxed_in": "r²SCAN+rVV10", "starting_structure": "a calculated one, made by putting other elements into a structure from the Materials Project or the Crystallography Open Database and relaxing it with the learned potential PET-OMat"}, "ground_state": {"method": "r²SCAN+rVV10", "program": "dft", "energy_above_hull_meV_per_atom": 0, "magnetic_order": "none"}, "run_times": {"this_property": ["r²SCAN+rVV10 single point with band energies, 6 runs (12 atoms, 30 k-points): from 10 s (bands at 273 k-points) to 28 s (bands at 320 k-points) on 16 vCPUs (Intel Xeon), summing to 1.7 min.", "BoltzTraP2, band interpolation and Boltzmann transport (12 atoms, 4 bands, 746 irreducible k-points): 28 s on 4 vCPUs (AMD EPYC).", "Together these used 29 vCPU-minutes."]}}